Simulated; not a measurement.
{"formula": "Sm3Ga5O12", "space_group": "Ia-3d", "property": "effective masses", "method": {"name": "r²SCAN without spin–orbit coupling or phonons, as the bare bands' conductivity masses, averaged over each edge's carriers at 300 K", "program": "Our DFT code and BoltzTraP2 26.3.1"}, "notes": ["The distance to the next band is the least at one k-point, among the states within 0.1 eV of the edge.", "Real 4f levels, which are left out, can lie within the gap, and then take the place of a band edge.", "The remaining notes are on the crystal's structure and ground state.", "Sm is calculated as trivalent, with its 4f electrons held in the core, so their moment and levels are left out. Its PAW file is pslibrary's, regenerated with an added f projector that was set by agreement with VASP.", "Sm's empty 4f level may really lie below the conduction band, and narrow the gap.", "The gap in r²SCAN is usually too narrow, unless a real 4f level lies inside it."], "caution": "Some of these results are doubtful; see the notes after them.", "values": {"electron_mass_mₑ": 0.35, "electron_density_of_states_mass_mₑ": 0.34, "effective_density_of_conduction_states_at_300_K_per_cm3": 5e+18, "conduction_bottom_at": "Γ", "distance_to_the_next_conduction_band_eV": 0.91, "hole_mass_mₑ": 5.8, "hole_density_of_states_mass_mₑ": 9.0, "effective_density_of_valence_states_at_300_K_per_cm3": 6.7e+20, "valence_top_at": "Γ", "distance_to_the_next_valence_band_eV": 0.0}, "structure": {"cell": {"a": 12.428}, "sites": [["Sm", "24c", 0.125, 0, 0.25], ["Ga", "16a", 0, 0, 0], ["Ga", "24d", 0.375, 0, 0.25], ["O", "96h", 0.0293, 0.0533, 0.6489]], "relaxed_in": "r²SCAN", "starting_structure": "a calculated one from the Materials Project"}, "ground_state": {"method": "r²SCAN", "program": "our DFT code", "energy_above_hull_meV_per_atom": 0, "magnetic_order_without_4f_moments": "none"}, "notes_on_the_results": {"notes": ["Three bands meet at the valence top, to within 5 meV."], "on_the_method": {"known_error": "We have no test on bands as narrow as its holes', whose masses depend strongly on the functional, and whose real carriers often hop as small polarons."}}, "run_times": {"this_property": ["Our DFT code, r²SCAN single point with band energies, 7 runs (80 atoms, 3×3×3 k-mesh): from 15 s (bands at 8 k-points) to 4.7 min (bands at 320 k-points) on 16 vCPUs (AMD EPYC), summing to 12 min.", "BoltzTraP2, band interpolation and Boltzmann transport (80 atoms, 25 bands, 119 irreducible k-points): 6 s on 4 vCPUs (AMD EPYC).", "Together these used 3.2 vCPU-hours."]}}